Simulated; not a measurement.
{"formula": "Mg2IrGa3", "space_group": "R-3m", "property": "Bader charges", "method": {"name": "r²SCAN, with Bader's analysis of the density", "program": "our DFT code", "known_error": "In our tests on over 100 crystals, our DFT code's and VASP's mean charges of an element differed by 0.01 e in the median, and by about 0.3 e at most, in perchlorates, where our DFT code's match a calculation with all the electrons."}, "notes": ["A Bader charge is not an oxidation state: in a salt it's usually smaller, and in an alloy it also counts how the atoms share the space.", "Our own script averages the atoms' charges, and gives any maximum of the density on a bond between two like atoms of a non-metal or metalloid to those atoms.", "Electrons between the atoms, as in an electride, count as an atom's unless the density has a maximum there.", "The values leave out spin–orbit coupling."], "values": {"mean_charges_e": {"Mg": 1.6, "Ir": -1.89, "Ga": -0.44}, "mean_basin_volumes_Å3": {"Mg": 6.2, "Ir": 27.8, "Ga": 19.4}}, "structure": {"cell": {"a": 5.214, "c": 12.536}, "sites": [["Mg", "6c", 0, 0, 0.3702], ["Ir", "3a", 0, 0, 0], ["Ga", "9d", 0.5, 0, 0.5]], "relaxed_in": "r²SCAN", "starting_structure": "a calculated one from the Alexandria database"}, "ground_state": {"method": "r²SCAN", "program": "our DFT code", "energy_above_hull_meV_per_atom": 72, "magnetic_order": "none"}, "notes_on_the_results": {"notes": ["The remaining notes are on the crystal's structure and ground state.", "Another structure of this formula, one from Alexandria in space group P6_3/mmc, lies 59 meV per atom below the crystal."]}, "run_times": {"this_property": ["Our DFT code, r²SCAN single point with Bader charges (6 atoms, 1,024 k-points): 36 s on 4 vCPUs (Intel Xeon)."]}}